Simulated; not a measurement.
{"formula": "RbAgIrF6", "space_group": "C2", "property": "Mössbauer parameters", "of": {"nucleus": "193Ir"}, "method": {"name": "r²SCAN", "program": "dft", "known_error": "These runs use the DFT code's usual PAW data, as the ground state did."}, "notes": ["The hyperfine field rests on the calculated magnetic order, leaves out its orbital and dipolar parts, which can be as large, and isn't given as a value. It has hardly been tested at this nucleus, and may be several times off.", "Spin–orbit coupling is left out, which can move the gradients at and beside Ir. In our tests it moved some heavy elements' by next to nothing, and Bi's in Bi₂Se₃ by over half.", "The gradients are those of the magnetic state, whose order, uneven filling of the orbitals or slight distortion can give a site a gradient or an asymmetry that the structure's symmetry forbids.", "The gradient at Ir depends on how its open d shell is filled, which spin–orbit coupling, left out here, can change. In our tests on four salts of Fe with nearly degenerate d orbitals, the splittings were mostly 1.6 to 3 times too large.", "The remaining notes are on the crystal's structure and ground state.", "The magnetic orders were compared without spin–orbit coupling, which is strong on Ir, and can change which is lowest.", "r²SCAN can choose the wrong magnetic order, or give one to a crystal that really has none."], "caution": "The crystal's structure or ground state is in some doubt; see the notes after the results.", "values": {"sites": {"Ir": {"isomer_shift_mm_per_s": -1.71, "quadrupole_splitting_mm_per_s": -6.63, "Vzz_1e21_V_per_m2": -43.0, "asymmetry": 0.08, "Vzz_axis": "towards a neighbouring F", "contact_hyperfine_field_T": null}}}, "structure": {"cell": {"a": 6.161, "b": 10.171, "c": 5.539, "beta": 90.59}, "sites": [["Rb", "2a", 0, 0, 0], ["Ag", "2b", 0, 0.6812, 0.5], ["Ir", "2b", 0, 0.3367, 0.5], ["F", "4c", 0.1346, 0.4744, 0.6891], ["F", "4c", 0.1413, 0.203, 0.692], ["F", "4c", 0.2368, 0.8337, 0.7032]], "relaxed_in": "r²SCAN", "starting_structure": "a calculated one from the Alexandria database"}, "ground_state": {"method": "r²SCAN", "program": "dft", "energy_above_hull_meV_per_atom": 27, "magnetic_order": "ferromagnetic"}, "notes_on_the_results": {"notes": ["The parameters are for atoms at rest. Velocities are for the γ ray of 73 keV. The splitting has the sign of eQVzz, for the ground level's tabulated quadrupole moment Q of +751 mb (Stone, IAEA, INDC(NDS)-0833, 2021).", "At Ir the calculation gives a contact hyperfine field of −44.5 T, counted as positive along the crystal's net spin moment.", "By Löwdin's projections in the DFT code, Ir's d orbitals hold 6.71 electrons, and dxy + dx²−y² − (dxz + dyz)/2 − dz² is −0.64, with z along the axis of Vzz. These counts move charge from anions to cations, so they compare only between sites with like neighbours, and to about 0.03 electron. A positive imbalance makes Vzz more positive, but uneven p orbitals, which aren't counted, often outweigh it.", "The isomer shift is against Ir metal, from the density at the nucleus by a straight line that is fitted to the measured shifts of 7 sites. So few sites make the known error itself unsure, and five of them are complex ions, which we calculated in salts of our own choice.", "The remaining notes are on the crystal's structure and ground state.", "The crystal's relaxation began in space group P312 with 9 atoms in the primitive cell, and didn't keep that symmetry.", "Without a U, the gap in r²SCAN of a compound with moments on an open d shell can be several times too narrow.", "We don't give the band gap with spin–orbit coupling, which is in doubt."]}, "run_times": {"this_property": ["r²SCAN single point with electric field gradients (18 atoms, 144 k-points, spin-polarised): 6.1 min on 4 vCPUs (Intel Xeon).", "r²SCAN single point (18 atoms, 144 k-points, spin-polarised): 46 s on 16 vCPUs (AMD EPYC).", "Together these used 37 vCPU-minutes."]}}